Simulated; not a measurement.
{"material": "Ag(001) on SnO₂-ended BaSnO₃(001) (cubic perovskite structure)", "family": "metal films on oxides and halides", "design": {"metal": "Ag(001)", "substrate": "BaSnO3(001):SnO2"}, "interface": "Ag(001) on SnO₂-ended BaSnO₃(001) (cubic perovskite structure)", "metal_structure": "fcc", "model": "A clean film on a clean face, at 0 K. It is strained to a common cell with at least six of its atoms to a layer, and never to a smaller one or a multiple of that, even where the two lattices match, so it usually meets the face at many different sites. The work of adhesion is the work to part them, or twice the metal's surface energy if that is less. The contact angle follows from it by the Young–Dupré equation.", "method": "r²SCAN+rVV10 with PAW at 450 eV, in the DFT code. The learned potential PET-MAD searched for the face's reconstruction and the film's placing, and DFT relaxed the lowest that it found, with the ceramic's lower half held and the film's outer layers rigid. There is no dipole correction. Each material's crystal and surface energy, and an insulator's band edges, were calculated once beforehand, and aren't among this design's timed runs.", "check_against_measurements": {"summary": "The work of adhesion was compared with published wetting, mostly read at second hand (Harding 1970, Ogino 1973, Li 1992, Gladkikh 2015, and others). Nearly all is of liquid drops, whose works were divided by 0.78, the median ratio of the liquids' measured tensions to the calculated surface energies. On 46 pairs, changes were 0.73 J/m² off, against 0.84 for predicting none, but changes of substrate alone were no better than predicting none, and Fe, Co and Ni on silica came out about 1 J/m² too low. So the least change is supported only for a change of metal. A single contact angle, fitted to all pairs, does better, at 0.60. Pairs that reacted in the laboratory were left out, though some are allowed here, such as Ti on MgO. The angle was not scored, and the height and the barrier are unchecked. Three pairs that were found later, on Y₂O₃ and BaTiO₃, were missed by 0.4 to 0.6 J/m², and leave those figures nearly as they are. Only 16 of the listed crystals were compared, so the rest are unchecked, as are films of Sb, Bi and compounds.", "properties": {"work of adhesion": {"bar": "missed, with an error in a change of 0.73 J/m² where at most 0.45 was allowed, and 73% of signs right where 80% were needed", "least_change_taken_as_resolved": "0.8 J/m²"}}, "failed": {"a work of adhesion's change between two substrates": "an error in a change of 0.68 J/m², against a bar of 0.45 and 0.60 for predicting no change"}}, "warnings": ["A barrier below about 1 eV may be no barrier at all, since r²SCAN's Fermi level stops near its own conduction edge, which lies up to 0.8 eV below HSE06's."], "work_of_adhesion_J_per_m2": 1.23, "work_to_part_J_per_m2": 1.23, "work_to_part_before_sides_relax_J_per_m2": 1.33, "work_to_part_by_PET_MAD_J_per_m2": 0.9, "given_back_as_sides_relax_J_per_m2": {"film": 0.04, "ceramic": 0.06}, "contact_angle_degrees": 93, "metal_surface_energy_J_per_m2": 1.29, "ceramic_surface_energy_mean_of_both_faces_J_per_m2": 1.4, "first_layer_above_highest_ceramic_atom_angstrom": 2.27, "first_layer_to_nearest_ceramic_atom": {"Ag–Ba": {"least_angstrom": 4.24, "mean_angstrom": 4.76, "film_atoms": 10, "film_atoms_near_the_least": 1, "near_means_within_angstrom": 0.35}, "Ag–O": {"least_angstrom": 2.43, "mean_angstrom": 2.64, "film_atoms": 10, "film_atoms_near_the_least": 8, "near_means_within_angstrom": 0.35}, "Ag–Sn": {"least_angstrom": 2.72, "mean_angstrom": 2.98, "film_atoms": 10, "film_atoms_near_the_least": 9, "near_means_within_angstrom": 0.35}}, "in_the_top_angstrom_of_a_cell_of_the_bare_face": "2 O and 1 Sn", "area_angstrom2": 84.8, "film_principal_strains": [0.0105, 0.0105], "angle_as_laid_between_film_shortest_in_plane_bond_and_face_shortest_repeat_degrees": 8.1, "k_mesh": [3, 3, 1], "electron_barrier_with_HSE06_edges_eV": 0.17, "ceramic_HSE06_gap_on_its_mesh_eV": 2.64, "barrier_range_over_the_middle_atoms_eV": 0.5, "barrier_definition": "The bulk's HSE06 conduction edge, lined up on the electrostatic potential at the slab's middle atoms, less the slab's r²SCAN+rVV10 Fermi level. The range is the span of those atoms' line-ups. That span is between single sites of a thin, relaxed slab, and isn't the mean's error. In 173 test designs the innermost atoms alone moved the mean by at most about 0.25 eV.", "bulk_HSE06_and_r2SCAN_edges_seconds_on_16_CPUs": 5, "structure_relaxed_by_PET_MAD": {"cell_angstrom": [[4.118, 8.237, 0.0], [-8.237, 4.118, 0.0], [0.0, 0.0, 25.761]], "elements": ["Ba", "Ba", "Ba", "Ba", "Ba", "O", "O", "O", "O", "O", "Sn", "Sn", "Sn", "Sn", "Sn", "O", "O", "O", "O", "O", "O", "O", "O", "O", "O", "Ba", "Ba", "Ba", "Ba", "Ba", "O", "O", "O", "O", "O", "Sn", "Sn", "Sn", "Sn", "Sn", "O", "O", "O", "O", "O", "O", "O", "O", "O", "O", "Ag", "Ag", "Ag", "Ag", "Ag", "Ag", "Ag", "Ag", "Ag", "Ag", "Ag", "Ag", "Ag", "Ag", "Ag", "Ag", "Ag", "Ag", "Ag", "Ag", "Ag", "Ag", "Ag", "Ag", "Ag", "Ag", "Ag", "Ag", "Ag", "Ag", "Ag", "Ag", "Ag", "Ag", "Ag", "Ag", "Ag", "Ag", "Ag", "Ag"], "positions_angstrom": [[-4.118, 4.118, 5.596], [-4.118, 8.236, 5.596], [-4.118, 12.355, 5.596], [0.0, 4.118, 5.596], [0.0, 8.236, 5.596], [-2.059, 6.178, 5.5], [-2.059, 10.296, 5.5], [-6.177, 6.178, 5.5], [2.059, 6.178, 5.5], [-2.059, 2.06, 5.5], [-2.059, 6.177, 7.538], [-2.059, 10.296, 7.538], [-6.178, 6.177, 7.538], [2.059, 6.177, 7.538], [-2.059, 2.059, 7.538], [-4.118, 6.177, 7.538], [-4.118, 10.296, 7.538], [0.0, 2.059, 7.538], [0.0, 6.177, 7.538], [-4.118, 2.059, 7.538], [-2.059, 4.118, 7.538], [-2.059, 8.237, 7.538], [-6.178, 4.118, 7.538], [2.059, 4.118, 7.538], [2.059, 8.237, 7.538], [-4.133, 4.13, 9.635], [-4.127, 8.224, 9.636], [0.012, 0.015, 9.632], [0.014, 4.11, 9.632], [-0.002, 8.238, 9.602], [-2.023, 6.262, 9.632], [-1.973, 10.265, 9.633], [-6.179, 6.181, 9.661], [1.975, 6.214, 9.632], [-2.091, 1.972, 9.634], [-2.053, 6.159, 11.658], [-2.078, 10.296, 11.661], [-6.172, 6.18, 11.728], [2.083, 6.184, 11.657], [-2.058, 2.083, 11.66], [-4.098, 6.153, 11.708], [-4.116, 10.304, 11.501], [-0.011, 2.092, 11.717], [0.01, 6.194, 11.863], [-4.119, 2.045, 11.87], [-2.056, 4.12, 11.498], [-2.044, 8.233, 11.856], [-6.196, 4.105, 11.712], [-6.141, 8.257, 11.718], [2.054, 8.244, 11.878], [0.753, 14.028, 14.156], [0.483, 11.144, 14.088], [0.04, 8.247, 13.878], [3.709, 13.582, 14.082], [-2.022, 14.417, 14.467], [-2.412, 11.642, 14.158], [-2.857, 8.688, 14.088], [3.438, 10.696, 14.146], [-5.291, 11.915, 14.083], [-1.627, 17.194, 14.147], [2.548, 15.251, 16.087], [2.103, 12.362, 16.091], [1.656, 9.473, 16.088], [1.27, 6.631, 16.084], [-0.303, 15.699, 16.226], [-0.74, 12.706, 16.228], [-1.187, 9.856, 16.091], [-3.296, 16.137, 16.222], [-3.734, 13.143, 16.225], [-4.08, 10.301, 16.092], [0.868, 14.008, 18.223], [0.456, 11.125, 18.223], [0.045, 8.242, 18.223], [3.751, 13.596, 18.223], [-2.015, 14.42, 18.223], [-2.426, 11.537, 18.223], [-2.838, 8.654, 18.223], [3.339, 10.714, 18.223], [-5.309, 11.949, 18.223], [-1.603, 17.303, 18.223], [2.516, 15.244, 20.261], [2.104, 12.361, 20.261], [1.692, 9.478, 20.261], [1.28, 6.595, 20.261], [-0.367, 15.655, 20.261], [-0.779, 12.773, 20.261], [-1.191, 9.89, 20.261], [-3.25, 16.067, 20.261], [-3.662, 13.184, 20.261], [-4.074, 10.302, 20.261]]}, "structure_relaxed_by_DFT": {"cell_angstrom": [[4.118, 8.237, 0.0], [-8.237, 4.118, 0.0], [0.0, 0.0, 25.761]], "elements": ["Ba", "Ba", "Ba", "Ba", "Ba", "O", "O", "O", "O", "O", "Sn", "Sn", "Sn", "Sn", "Sn", "O", "O", "O", "O", "O", "O", "O", "O", "O", "O", "Ba", "Ba", "Ba", "Ba", "Ba", "O", "O", "O", "O", "O", "Sn", "Sn", "Sn", "Sn", "Sn", "O", "O", "O", "O", "O", "O", "O", "O", "O", "O", "Ag", "Ag", "Ag", "Ag", "Ag", "Ag", "Ag", "Ag", "Ag", "Ag", "Ag", "Ag", "Ag", "Ag", "Ag", "Ag", "Ag", "Ag", "Ag", "Ag", "Ag", "Ag", "Ag", "Ag", "Ag", "Ag", "Ag", "Ag", "Ag", "Ag", "Ag", "Ag", "Ag", "Ag", "Ag", "Ag", "Ag", "Ag", "Ag", "Ag"], "positions_angstrom": [[-4.118, 4.118, 5.596], [-4.118, 8.236, 5.596], [-4.118, 12.355, 5.596], [0.0, 4.118, 5.596], [0.0, 8.236, 5.596], [-2.059, 6.178, 5.5], [-2.059, 10.296, 5.5], [-6.177, 6.178, 5.5], [2.059, 6.178, 5.5], [-2.059, 2.06, 5.5], [-2.059, 6.177, 7.538], [-2.059, 10.296, 7.538], [-6.178, 6.177, 7.538], [2.059, 6.177, 7.538], [-2.059, 2.059, 7.538], [-4.118, 6.177, 7.538], [-4.118, 10.296, 7.538], [0.0, 2.059, 7.538], [0.0, 6.177, 7.538], [-4.118, 2.059, 7.538], [-2.059, 4.118, 7.538], [-2.059, 8.237, 7.538], [-6.178, 4.118, 7.538], [2.059, 4.118, 7.538], [2.059, 8.237, 7.538], [-4.129, 4.125, 9.642], [-4.123, 8.225, 9.643], [0.008, 0.012, 9.641], [0.012, 4.112, 9.642], [-0.001, 8.237, 9.62], [-2.02, 6.248, 9.611], [-1.987, 10.262, 9.612], [-6.18, 6.177, 9.624], [1.987, 6.216, 9.611], [-2.093, 1.985, 9.612], [-2.059, 6.159, 11.638], [-2.077, 10.296, 11.639], [-6.175, 6.178, 11.683], [2.078, 6.177, 11.638], [-2.058, 2.078, 11.639], [-4.106, 6.151, 11.656], [-4.118, 10.299, 11.508], [-0.01, 2.087, 11.67], [0.01, 6.192, 11.817], [-4.125, 2.044, 11.821], [-2.058, 4.118, 11.508], [-2.045, 8.229, 11.809], [-6.202, 4.108, 11.665], [-6.148, 8.249, 11.662], [2.044, 8.245, 11.83], [0.78, 14.024, 14.139], [0.478, 11.147, 14.059], [0.038, 8.244, 13.855], [3.711, 13.577, 14.058], [-2.018, 14.419, 14.398], [-2.414, 11.619, 14.132], [-2.863, 8.681, 14.062], [3.415, 10.694, 14.123], [-5.293, 11.914, 14.054], [-1.627, 17.22, 14.128], [2.55, 15.251, 16.041], [2.099, 12.356, 16.056], [1.649, 9.468, 16.036], [1.267, 6.632, 16.037], [-0.315, 15.689, 16.169], [-0.753, 12.713, 16.17], [-1.187, 9.851, 16.039], [-3.29, 16.126, 16.165], [-3.728, 13.152, 16.165], [-4.079, 10.302, 16.056], [0.863, 14.008, 18.14], [0.452, 11.125, 18.14], [0.04, 8.242, 18.14], [3.746, 13.596, 18.14], [-2.019, 14.419, 18.14], [-2.431, 11.537, 18.14], [-2.843, 8.654, 18.14], [3.334, 10.713, 18.14], [-5.314, 11.948, 18.14], [-1.608, 17.302, 18.14], [2.511, 15.243, 20.178], [2.099, 12.36, 20.178], [1.687, 9.478, 20.178], [1.275, 6.595, 20.178], [-0.372, 15.655, 20.178], [-0.784, 12.772, 20.178], [-1.196, 9.889, 20.178], [-3.255, 16.067, 20.178], [-3.667, 13.184, 20.178], [-4.079, 10.301, 20.178]]}, "run_times": ["search of a film's placings with PET-MAD (90 atoms): 79 s on 16 vCPUs (AMD EPYC).", "r²SCAN+rVV10 relaxation of a slab, 5 runs (40 to 90 atoms): 48 to 219 s each on 16 vCPUs (AMD EPYC).", "r²SCAN+rVV10 levels of a slab (90 atoms): 114 s on 16 vCPUs (AMD EPYC)."]}